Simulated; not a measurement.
{"formula": "SeF", "space_group": "P1", "property": "refractive index and optical absorption", "method": {"name": "r²SCAN+rVV10 by independent particles, moved to HSE06's gap, without excitons, local fields, phonons or spin–orbit coupling", "program": "dft", "known_error": "In our tests on 54 crystals with direct gaps over 1.2 eV, it missed the refractive index measured below the gap by 3% on average, while Abbe numbers were about a quarter too high, and absorption near the edge was often only half the measured."}, "notes": ["Local fields would lower the index and the absorption most for light polarised perpendicular to its chains.", "The onsets share the error of HSE06's gap. In our tests on 150 semiconductors to which it gave 1 to 4 eV, HSE06 missed the measured gap by 0.3 eV on average, and was up to about 1 eV too narrow in ionic ones.", "Coordinates of k are in the reciprocal axes of the conventional cell.", "The remaining notes are on the crystal's structure and ground state.", "The gap of a halide in r²SCAN+rVV10 is typically 25 to 35% too narrow, by our tests."], "values": {"refractive_index_at_long_wavelengths": 2.4, "electronic_permittivity": 5.74, "refractive_index_at_589_nm": 2.75, "refractive_index_at_589_nm_by_polarisation": {"at 37° from b": 2.19, "at 46° from c": 2.53, "at 15° from a": 3.4}, "birefringence_at_long_wavelengths": 0.689, "birefringence_at_589_nm": 1.206, "abbe_number": null, "onset_of_direct_absorption_at_1_per_μm_eV": 2.34, "onset_above_band_gap_eV": 0.31, "onset_of_direct_absorption_at_10_per_μm_eV": 2.58, "direct_absorption_at_589_nm_per_μm": 0, "efficiency_of_an_ideal_solar_cell_0.5_μm_thick_by_direct_absorption_percent": 13.1}, "structure": {"cell": {"a": 4.844, "b": 5.75, "c": 5.786, "alpha": 74.22, "beta": 86.77, "gamma": 73.21}, "sites": [["Se", "1a", 0, 0, 0], ["Se", "1a", 0.0685, 0.4179, 0.7613], ["Se", "1a", 0.4053, 0.3695, 0.4462], ["Se", "1a", 0.6375, 0.6387, 0.509], ["F", "1a", 0.1156, 0.1047, 0.2473], ["F", "1a", 0.3809, 0.8671, 0.9501], ["F", "1a", 0.6311, 0.2337, 0.015], ["F", "1a", 0.92, 0.9617, 0.7045]], "relaxed_in": "r²SCAN+rVV10", "starting_structure": "a calculated one from the Alexandria database"}, "ground_state": {"method": "r²SCAN+rVV10", "program": "dft", "energy_above_hull_meV_per_atom": 96, "magnetic_order": "none"}, "notes_on_the_results": {"notes": ["Every transition is moved up by 0.64 eV, which makes the least direct gap 2.33 eV, as in HSE06. The band gap in HSE06 is 2.03 eV, and without phonons nothing is absorbed between the two.", "The transition across r²SCAN+rVV10's least direct gap, at the zone-boundary point k = (0.5, 0.5, 0.5), is weak: its Kane energy 2|p|²/m is 0.79 eV, as a mean over polarisations. The first transition at that point whose mean Kane energy is 1 eV or more lies 1.15 eV higher.", "Some polarisation reaches 1 per μm at 2.33 eV, and at 2.71 eV all of them do, a spread of 0.38 eV. The first polarisation lies at 8° from a and the last at 38° from b, 85° apart.", "Up to 9 eV, the mean ε₂, smoothed by 0.1 eV, has peaks of 7.6 at 3.0 eV, 5.7 at 4.0 eV, 5.4 at 6.3 eV and 4.6 at 7.7 eV.", "The mean index rises by 0.6279 from 656 to 486 nm, for an Abbe number of 2.8, which doesn't count, since the crystal absorbs at or near those wavelengths.", "Sunlight (AM1.5G) offers 13.8 mA/cm² above the band gap of 2.03 eV, of which a film 500 nm thick on a mirror, with no reflection at its front, absorbs 8.3 by direct transitions. With only the radiative loss of a perfect absorber with that gap, a film's efficiency would be 13.1%. With so indirect a gap a real film also absorbs with a phonon's help, as silicon does, and could be far more efficient.", "The remaining notes are on the crystal's structure and ground state.", "Another structure of this formula, one from Alexandria in space group P1 too but with its atoms arranged differently, lies 63 meV per atom below the crystal."]}, "run_times": {"this_property": ["HSE06 single point with band energies (8 atoms, 112 k-points, bands at 6 k-points): 17 s on 16 vCPUs (AMD EPYC).", "r²SCAN+rVV10 single point with independent-particle optics (8 atoms, 120 k-points, 60-point k-mesh for the optics, 76 bands, k·p interpolation between the k-points): 61 s on 4 vCPUs (Intel Xeon).", "r²SCAN+rVV10 single point with independent-particle optics (8 atoms, 120 k-points, 1 k-point for the optics, 14 empty bands): 44 s on 4 vCPUs (Intel Xeon).", "Together these used 12 vCPU-minutes."]}}